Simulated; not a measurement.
{"formula": "Ba3In2P4", "space_group": "C2/c", "property": "point defect", "of": {"defect": "K on Ba's site", "site": ["Ba", "8f", 0.1225, 0.3705, 0.5438]}, "method": {"name": "HSE06 supercell at one k-point, with the atoms held where r²SCAN+rVV10 left them after a search in PBEsol, and corrected for its size", "program": "VASP 6.6.1, with our DFT code for the band gap and the permittivities, and pydefect 0.10.1 for the correction"}, "notes": ["Charges from +1 to −1 were calculated, in a supercell of 54 atoms whose images lie 10.9 Å apart. There, at one mean-value k-point, away from Γ, VASP relaxed eleven defect structures with PBEsol, and then, with r²SCAN+rVV10, the best at each charge that the defect held. A relaxation stops, often at its first step in the second functional, once it is predicted to gain under 4 meV more in the first or 8 meV in the second, and that gain is counted. One that runs out of steps may have up to 50 meV left. The size correction (after Kumagai and Oba) uses a static permittivity of 16 to 21 by axis. Of two sites it is on the one that is lowest at a charge of −1, by 0.06 eV in PBEsol. Its other charges were started only there, and on another site its levels may differ.", "Only the nearest neighbours are listed, so longer bonds may be left out.", "A shallow level's depth isn't the hybrid's own, since the model takes its mass and permittivity from the study in r²SCAN.", "The remaining notes are on the crystal's structure and ground state.", "The gap in r²SCAN+rVV10 is typically 20 to 30% too narrow, by our tests."], "caution": "Some of these results are doubtful; see the notes after them.", "values": {"host_band_gap_eV": 1.82, "stable_charges": [0, -1], "transition_levels": [{"charges": "0/-1", "above_valence_band_eV": 0.02, "below_conduction_band_eV": 1.8, "kind": "shallow acceptor"}]}, "structure": {"cell": {"a": 14.012, "b": 10.871, "c": 7.07, "beta": 90.14}, "sites": [["Ba", "4e", 0, 0.0989, 0.25], ["Ba", "8f", 0.1225, 0.3705, 0.5438], ["In", "8f", 0.2037, 0.1224, 0.9158], ["P", "8f", 0.1162, 0.3253, 0.027], ["P", "8f", 0.1581, 0.0854, 0.568]], "relaxed_in": "r²SCAN+rVV10", "starting_structure": "a calculated one from the Materials Project"}, "ground_state": {"method": "r²SCAN+rVV10", "program": "our DFT code", "energy_above_hull_meV_per_atom": 0, "magnetic_order": "none"}, "notes_on_the_results": {"notes": ["VASP then ran HSE06 on two of the defect's structures and on the perfect cell, with the atoms held. Those are the states that were stable in r²SCAN or might become so, and the hybrid hasn't tested any other charge. The valence-band top is the perfect cell's highest level, moved by r²SCAN's step from its k-point to the true top, and the gap of 1.8 eV is HSE06's by our DFT code.", "As the Fermi level rises through the gap, the defect's charge goes from 0 to −1. (0/−1) is shallow: no deeper state of its hole was found, and a hydrogen-like model with a calculated band mass of 0.46 free-electron masses binds it by roughly 0.019 eV. No positive state was found to be stable in the gap.", "Counting from the valence-band top, the study from r²SCAN+rVV10's energies, in the same gap, has (0/−1) shallow, about 0.019 eV from the valence-band top by a hydrogen-like model.", "At a charge of −1, it has 6 P at 3.16 to 3.86 Å and 1 In at 3.63 Å, where Ba had 6 P at 3.14 to 3.69 Å and 1 In at 3.68 Å.", "In HSE06 some of the charge is in a band at a charge of 0, so that state is left out.", "These further numbers aren't settled. A state at a charge of 0 isn't counted, since some of the charge is in a band. If it is counted, then by HSE06's own states, at 0 and −1, (0/−1) lies 0.06 eV inside the valence band. The energy of so spread a hole depends on the cell. At its one k-point, the perfect crystal's highest filled level lies 0.26 eV below the valence-band top, and the hole gains up to 0.08 eV by exchange with itself.", "The remaining notes are on the crystal's structure and ground state.", "Learned potentials relaxed some other structures of this formula and put them higher, and DFT didn't calculate them, so one may still be lower."], "on_the_method": {"known_error": "Only two deep acceptors' levels were checked, which were 0.06 and 0.13 eV deeper than measured."}}, "run_times": {"this_property": ["Our DFT code, r²SCAN single point (18 atoms, 24 k-points): 9 s on 4 vCPUs (AMD EPYC).", "Our DFT code, r²SCAN single point (18 atoms, 90 k-points): 9 s on 16 vCPUs (AMD EPYC).", "Our DFT code, r²SCAN single point with band energies, 3 runs (18 atoms, 24 k-points): from 9 s (bands at 15 k-points) to 17 s (bands at 58 k-points) on 16 vCPUs (AMD EPYC), summing to 36 s.", "Our DFT code, HSE06 single point with band energies (18 atoms, 30 k-points, bands at 3 k-points): 4.6 min on 32 vCPUs (AMD EPYC).", "Our DFT code, r²SCAN single point with band energies (18 atoms, 36 k-points, bands at 4 k-points): 23 s on 4 vCPUs (AMD EPYC).", "Our DFT code, r²SCAN DFPT Γ-point phonons, permittivity and Born charges with their ground state (18 atoms, 30 k-points, further k-points of its own for the field's response): 2.4 min on 16 vCPUs (AMD EPYC).", "pydefect, finite-size charge corrections, 12 runs: 2 to 3 s each on 4 vCPUs, summing to 26 s.", "Its runs, timed or not, include those on the perfect crystal, and the semilocal search for the defect's structures."]}}